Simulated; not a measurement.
{"property": "capture of carriers at a defect's level", "host": "SiGe, ordered as zinc blende (the real alloy is random)", "formula": "SiGe", "space_group": "F-43m", "defect": "a vacancy of Si next to an interstitial F", "symbol": "v_Si–F_i", "level": "(+1/0)", "series": ["Capture at the levels of v_Si–F_i in SiGe, ordered as zinc blende (the real alloy is random)", "Capture at the (+1/0) level of v_Si in SiGe, ordered as zinc blende (the real alloy is random), alone and with a neighbouring defect", "Capture at the (+1/0) level of F_i in SiGe, ordered as zinc blende (the real alloy is random), alone and with a neighbouring defect"], "method": "Every value is calculated by DFT, and not measured, in our plane-wave PAW DFT code. Each is under its method's name: the screened hybrid HSE06; DD-r²SCAN, which is r²SCAN with a share of 1/ε∞ = 0.081 of unscreened exact exchange; the middle-range hybrid HISS; or plain r²SCAN, whose gap is too narrow. The cell has 216 sites, on r²SCAN's lattice, with a shifted 2×2×2 k-mesh and smooth cutoffs centred on 510 eV (HSE06 and HISS) and 570 eV (DD-r²SCAN and r²SCAN). The defect's runs and the band edges take large frozen cores for Ge. Each charge's start came from a search of many sites, shapes and spins in r²SCAN and HSE06, on an earlier build. HSE06 relaxed those starts. To find two states that a downhill path joins, one charge's structure is then given the other charge and relaxed. Each method relaxed both states at those spins, and followed each along the line through the minima, with closed shells kept unpolarised. Lower electronic states were searched for at both minima's structures, and not at the other points. The points take a looser SCF tolerance than the default, which moved a test's energy by under 0.2 meV. Where the carrier leaves its orbital on the defect, the difference of the two curves is extended as a straight line. Levels have Kumagai and Oba's correction (Phys. Rev. B 89, 195205), and count from that method's own band edges. Cross-sections follow Alkauskas, Yan and Van de Walle (Phys. Rev. B 90, 075202), on each method's anharmonic curves. All take HSE06's electron–phonon coupling with the bands within 26 meV of the edge, uncorrected for the cell's charge, and a point charge's Sommerfeld factor at HSE06's harmonic mean mass. That analysis is by our own code. There is no spin–orbit coupling, dispersion term, vibrational entropy or narrowing of the gap by vibrations.", "lab_check": {"result": "This kind missed most of the marks that were set before it was compared with measurements. Only its levels passed. The figures are HSE06's, mostly for Si, Ge and GaN, and no gate oxide or silicon nitride was checked.", "levels": "Passed in HSE06 and DD-r²SCAN, and missed in the other two. 55 of 57 were found, and missed by 0.13 eV on average (10% of the gap), and by up to 0.67. DD-r²SCAN's missed by 0.13, HISS's by 0.18 and r²SCAN's by 0.28. Differences within a host missed by 0.14 eV, which is 90% of their mean size, though those over 0.2 eV had the right sign in 93% of pairs. The only three in oxides (Ga₂O₃ and ZnO) were all about 0.4 eV too shallow (34 to 71% of their depth). HSE06's gaps of GaN and AlN are 8% too narrow, and the other hybrids' 5 to 16% too wide. Oxides' gaps may be further off.", "relaxation_energies": "Missed. 20 were too large by 0.17 eV on average (53% of the measured mean), as an offset and not a factor, and the other hybrids' were larger still. In GaN about 0.07 eV of that comes from how the measured ones are defined. Changes within a host were good to 28%, and those over 0.1 eV had the right sign in 96% of pairs. Ten phonon energies were 37% too low, largely as they leave out the ions beyond the cell.", "light": "Missed. All 16 energies were too low, by 0.45 eV on average (17%; DD-r²SCAN's missed by 12% and HISS's by 11%) and by up to 1.3 in ZnO, though changes over 0.2 eV within a host all had the right sign. Ten widths in GaN were within 11% on average, but their order was unreliable.", "cross_sections": "Missed badly. 30 of 44 got a value. The 16 that release under three times their relaxation energy were off by a median factor of 10, and by up to 10⁵. The other 14 were off by a median factor of about 6,000, and by up to 10¹⁰ or more, nearly all too low, as were all 7 at attractive centres.", "barriers": "Missed. The cross-sections' own had a value for only 11, which missed by 0.02 eV on average, or as much as their size. Of the 16 classical barriers on the curves, 8 were under 0.1 eV, and the rest were 0.12 to 2.3 eV. So a high barrier or a small cross-section here doesn't show that the real capture is slow."}, "known_error": "A random sample, of 69 levels of 25 defects, was repeated in HSE06 in a cell about twice as large, at one k-point. In gaps over 2 eV the levels moved by 0.3% of the gap on average, the relaxation energies by 1.5% of their mean and the barriers by 5% of theirs. In narrower gaps those were 1.3%, 7% and 27%, the last mostly in a few cases. Cross-sections typically moved under twofold, but at worst by over 10⁵ (in Ge). By the later, fuller set of those repeats, about one in nine distances between the minima, and one in seven Huang–Rhys factors, moved by 10% or more. Searching 26 crossings in all coordinates changed their barriers by about 20% of their mean, and lowered 5 by over 0.1 eV. In a small cell, VASP's HSE06 repeated 172 sums of the two relaxation energies to 0.3% of their mean in the wider gaps, and to 0.5% in the narrower. In one more it ended in another electronic state, and was 55% higher. A barrier that rests on an extended curve is rough. Searching 61 defects again, with three times the random moves, found a lower state at 7 of their 183 stable charges (4%).", "definitions": "Q is the mass-weighted distance along the straight line from the higher charge's minimum (x = 0) to the lower's (x = 1). A charge's relaxation energy is its energy at the other's structure above its own minimum. Its phonon energy is from the cell's curvature along Q about that minimum, and its Huang–Rhys factor counts the phonons in its relaxation. A barrier on the curves is the least classical energy at which the two states meet, with the carrier at its band's edge. Tunnelling or a crossing off the line can make a real activation energy far lower, and a repulsive centre's field adds to it. Marcus's is (released − λ)²/4λ, for the mean relaxation energy λ, where the two are within twofold. A capture is inverted if it releases more than the final charge's relaxation energy. Light's energies are vertical ones, between the level and that band's edge. They're given where they lie in the gap and both charges keep the carrier on the defect, and don't show that it glows. A width is at half height, for a Gaussian. It takes one vibration along the line for all those in the cell, and so is narrower than they would give wherever soft and stiff ones both take part. A cross-section is for direct capture by many phonons alone, into one final structure, and is the coefficient over √(3kT/m), with the density-of-states mass. It leaves out capture through excited or hydrogen-like states, other vibrations, Auger capture and light, so a real one can be far larger. The carrier is taken to be in its band, though many oxides trap holes by themselves. A host's atom between the sites, with an empty site beside it, has sometimes just swung aside by about 1 Å, with its bonds whole. A small v is a vacancy.", "notes_with_values_in_HSE06_unless_they_name_another_method": ["Some of these results are doubtful; see the notes after them."], "band_gap_eV": {"HSE06": 1.09, "DD-r²SCAN": 1.1, "HISS": 1.35, "r²SCAN": 0.77}, "level_above_valence_band_eV": {"HSE06": 0.33, "DD-r²SCAN": 0.26, "HISS": 0.36, "r²SCAN": 0.13}, "distance_between_the_minima_u½Å": {"HSE06": 3.67, "DD-r²SCAN": 3.28, "HISS": 4.51, "r²SCAN": 2.99}, "longest_move_of_an_atom_Å": {"HSE06": 0.44, "DD-r²SCAN": 0.38, "HISS": 0.6, "r²SCAN": 0.33}, "states": [{"charge": 1, "net_spin_μB": 0, "structure_in_HSE06": "One F lies between the sites, with 1 Ge at 1.85 Å. A 4-fold site of Si is empty, 1.06 Å from the F.", "relaxation_energy_eV": {"HSE06": 0.19, "DD-r²SCAN": 0.16, "HISS": 0.1, "r²SCAN": 0.12}, "phonon_energy_meV": {"HSE06": 12, "DD-r²SCAN": 12, "HISS": 10, "r²SCAN": 12}, "Huang_Rhys_factor": {"HSE06": 16.0, "DD-r²SCAN": 13.0, "HISS": 9.5, "r²SCAN": 11.0}}, {"charge": 0, "net_spin_μB": 1, "structure_in_HSE06": "One F lies between the sites, with 1 Ge at 1.80 Å. A 4-fold site of Si is empty, 1.01 Å from the F.", "relaxation_energy_eV": {"HSE06": 0.14, "HISS": 0.27, "r²SCAN": 0.11}, "phonon_energy_meV": {"HSE06": 12, "DD-r²SCAN": 12, "HISS": 11, "r²SCAN": 11}, "Huang_Rhys_factor": {"HSE06": 12.0, "DD-r²SCAN": 13.0, "HISS": 26.0, "r²SCAN": 9.3}}], "electron_capture": {"reaction": "v_Si–F_i(+1) + e⁻ → v_Si–F_i(0)", "centre": "attractive", "energy_released_eV": {"HSE06": 0.76, "DD-r²SCAN": 0.84, "HISS": 0.99, "r²SCAN": 0.64}, "barrier_rests_on_an_extended_curve_in": "HSE06, DD-r²SCAN, HISS and r²SCAN", "barrier_on_the_curves_eV": {"HSE06": 0.42, "DD-r²SCAN": 0.82, "HISS": 0.74}, "emitted_light_eV": {"HSE06": 0.62, "DD-r²SCAN": 0.69, "HISS": 0.71, "r²SCAN": 0.54}, "its_width_at_0_K_eV": {"HISS": 0.13, "r²SCAN": 0.06}, "absorbed_light_that_frees_the_carrier_eV": {"HSE06": 0.96, "DD-r²SCAN": 1.0, "HISS": 1.08, "r²SCAN": 0.76}, "doubts_on_the_cross_section": "In HSE06 the capture releases over three times its relaxation energy, where one vibration gives far too little, and other routes usually take over. An attractive centre often captures much faster through its hydrogen-like states.", "direct_multiphonon_cross_section_at_300_K_cm²": {"HSE06": 1.5e-19, "DD-r²SCAN": 2.8e-24}, "its_range_among_the_hybrids_in_decades": 4.7, "in_HSE06": {"coupling_eV_per_u½Å": 0.0082, "coupling_taken_at": "v_Si–F_i(0)", "Sommerfeld_factor_at_300_K": 6.7, "coefficient_at_300_K_cm³_per_s": 3e-12, "cross_section_cm²": {"150 K": 8.8e-23, "450 K": 4.9e-18}, "its_activation_energy_near_300_K_eV": 0.25}}, "hole_capture": {"reaction": "v_Si–F_i(0) + h⁺ → v_Si–F_i(+1)", "centre": "neutral", "energy_released_eV": {"HSE06": 0.33, "DD-r²SCAN": 0.26, "HISS": 0.36, "r²SCAN": 0.13}, "barrier_on_the_curves_eV": {"HSE06": 0.04, "DD-r²SCAN": 0.03, "HISS": "not found, as the level stops moving", "r²SCAN": 0.0}, "emitted_light_eV": {"HSE06": 0.14, "DD-r²SCAN": 0.1, "HISS": 0.27}, "its_width_at_0_K_eV": {"HSE06": 0.09}, "absorbed_light_that_frees_the_carrier_eV": {"HSE06": 0.47, "DD-r²SCAN": 0.41, "HISS": 0.64, "r²SCAN": 0.24}, "direct_multiphonon_cross_section_at_300_K_cm²": {"HSE06": 6.3e-15, "DD-r²SCAN": 7e-15}, "its_range_among_the_hybrids_in_decades": 0.0, "in_HSE06": {"coupling_eV_per_u½Å": 0.027, "coupling_taken_at": "v_Si–F_i(0)", "Sommerfeld_factor_at_300_K": 1.0, "coefficient_at_300_K_cm³_per_s": 1.1e-07, "cross_section_cm²": {"150 K": 3e-15, "450 K": 7.3e-15}, "its_activation_energy_near_300_K_eV": 0.02}}, "agreement_between_methods": {"the_level_lies": {"in the gap's lower half": "HSE06, DD-r²SCAN, HISS and r²SCAN"}, "the_lower_barrier_on_the_curves_is": {"the hole's": "HSE06, DD-r²SCAN and r²SCAN"}, "the_electron's_capture_is": {"inverted": "HSE06, DD-r²SCAN, HISS and r²SCAN"}, "the_hole's_capture_is": {"inverted": "HSE06, DD-r²SCAN, HISS and r²SCAN"}, "range_of_λ_among_the_hybrids_as_percent_of_its_mean": 18}, "atoms_in_HSE06": {"orbital_that_takes_the_carrier": "By Löwdin's projections at x = 0.5 and one k-point, which can make like atoms differ, it has 45% on Ge4 (mostly p) and 7% on Ge2 (mostly p), and 10% on the half of the atoms that is furthest from the defect.", "bonds_and_near_distances_that_change_most_Å_from_+1_to_0": ["Ge4–Ge3 4.053 → 3.830", "Ge2–Ge4 4.050 → 3.828", "Ge2–Ge3 3.406 → 3.219", "Ge1–F1 1.855 → 1.797", "Ge6–Si4 2.437 → 2.397", "Si1–Ge1 2.425 → 2.390", "Ge5–Si1 2.428 → 2.398", "Si3–Ge3 2.475 → 2.503", "Si2–Ge2 2.476 → 2.504"], "shortest_distances_between_a_vacancy's_neighbours_Å": ["Ge–Ge 3.41 → 3.22 (3.92 in the perfect crystal)", "Ge–Ge 4.05 → 3.83 (3.92 in the perfect crystal)", "Ge–Ge 4.05 → 3.83 (3.92 in the perfect crystal)", "Ge–Ge 4.07 → 4.15 (3.92 in the perfect crystal)", "Ge–Ge 4.07 → 4.15 (3.92 in the perfect crystal)", "Ge–Ge 4.22 → 4.29 (3.92 in the perfect crystal)"], "columns": "atom | place at x = 0, in Å from the defect's middle | move to x = 1, in Å | moments at x = 0 and 1, in μB", "nearest_atoms": ["F1 | 0.51 0.11 -0.11 | -0.26 0.25 -0.25 | 0.00 0.03", "Ge1 | 1.10 1.35 -1.35 | 0.02 0.12 -0.12 | 0.00 0.01", "Ge2 | -1.94 1.07 1.33 | 0.00 -0.08 -0.06 | 0.00 0.03", "Ge3 | -1.95 -1.33 -1.07 | 0.00 0.06 0.08 | 0.00 0.03", "Ge4 | 1.05 -1.63 1.63 | -0.17 0.07 -0.07 | 0.00 0.45", "Si1 | -0.52 2.62 -2.62 | 0.01 0.08 -0.08 | 0.00 0.00", "Si2 | -0.54 2.54 2.75 | 0.00 -0.05 -0.03 | 0.00 0.00", "Si3 | -0.53 -2.75 -2.53 | 0.00 0.03 0.05 | 0.00 0.00", "Si4 | -0.57 -2.88 2.88 | 0.05 -0.04 0.04 | 0.00 0.06", "Ge5 | 0.88 4.02 -4.02 | 0.01 0.05 -0.05 | 0.00 0.00", "Ge6 | 0.89 -4.26 4.26 | -0.01 -0.03 0.03 | 0.00 0.04"]}, "curves_in_HSE06": {"columns": "x | Q in u½Å | the cell's energy in eV above its own minimum, of v_Si–F_i(+1) | of v_Si–F_i(0). Brackets mark a point that the curve leaves out, as one charge's electrons are changing their state there or before it, and a dash one that wasn't obtained.", "points": ["-2.71 | -9.96 | 2.595 | (2.552)", "-2.04 | -7.47 | 1.340 | (1.376)", "-1.36 | -4.98 | 0.554 | (0.641)", "-0.68 | -2.49 | 0.126 | (0.245)", "0.00 | 0.00 | 0.000 | (0.138)", "0.25 | 0.92 | 0.014 | 0.129", "0.50 | 1.83 | 0.054 | 0.057", "0.75 | 2.75 | 0.116 | 0.014", "1.00 | 3.67 | 0.194 | 0.000", "1.68 | 6.16 | 0.479 | 0.098", "2.36 | 8.65 | (0.863) | 0.390", "3.04 | 11.14 | (1.391) | 0.896", "3.71 | 13.63 | (2.165) | 1.671"]}, "host_crystal": {"primitive_cell_Å": ["2.7734 -2.7734 0.0000", "-2.7734 0.0000 -2.7734", "2.7734 2.7734 0.0000"], "supercell_matrix": [[3, 6, 3], [3, 0, 3], [3, 0, -3]], "nearest_image_Å": 16.6, "means_over_directions_in_HSE06": {"optical_permittivity": 12.37, "static_permittivity": 12.4}, "masses_of_one_band_and_valley_in_HSE06": {"electron": {"density_of_states": 0.33, "harmonic_mean": 0.26}, "hole": {"density_of_states": 0.46, "harmonic_mean": 0.16}}}, "notes_on_the_results": {"notes_with_values_in_HSE06_unless_they_name_another_method": ["The search for starts, in HSE06 or r²SCAN, met a state a little under its own lowest v_Si–F_i(+1), at this charge or another, in which the host had rearranged further or another defect had formed. That state wasn't taken as a start.", "The search for starts, in HSE06 or r²SCAN, met a state well under its own lowest v_Si–F_i(0), at this charge or another, in which the host had rearranged further or another defect had formed. That state wasn't taken as a start.", "In HSE06 and DD-r²SCAN the carrier changes its orbital on the defect between the minima. The curves keep to one orbital, so barriers beyond that change are less sure.", "In HISS an atom ended over 0.25 Å from its start, so the values are for another structure than HSE06's.", "In HISS the level stops moving along the line before it reaches the valence band. An excited state, which an extended curve may follow, or other motions could still take it there, so this doesn't show that holes are captured slowly.", "In HISS an atom moves by over 0.6 Å, so one straight vibration describes the change only roughly."]}, "run_times": ["HSE06 relaxation and search for lower electronic states in our DFT code, 3 runs (216 atoms): 47 to 64 s each on one H200.", "HSE06 in our DFT code: both charges' relaxations, the points of both curves, and the searches for lower electronic states (216 atoms): 586 s on one H200.", "HSE06 relaxation of the perfect supercell, and band edges in the primitive cell, in our DFT code (216 atoms): 23 s on one H200.", "HSE06 electron–phonon couplings with the band edges in our DFT code (216 atoms): 382 s on one H200.", "DD-r²SCAN in our DFT code: both charges' relaxations, the points of both curves, and the searches for lower electronic states (216 atoms): 995 s on one H200.", "DD-r²SCAN relaxation of the perfect supercell, and band edges in the primitive cell, in our DFT code (216 atoms): 24 s on one H200.", "HISS in our DFT code: both charges' relaxations, the points of both curves, and the searches for lower electronic states (216 atoms): 987 s on one H200.", "HISS relaxation of the perfect supercell, and band edges in the primitive cell, in our DFT code (216 atoms): 33 s on one H100.", "r²SCAN in our DFT code: both charges' relaxations, the points of both curves, and the searches for lower electronic states (216 atoms): 5,753 s on 32 vCPUs (Intel Xeon).", "r²SCAN relaxation of the perfect supercell, and band edges in the primitive cell, in our DFT code (216 atoms): 63 s on 32 vCPUs (AMD EPYC)."]}